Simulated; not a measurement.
{"formula": "TaSi2", "space_group": "P6_422", "property": "relaxed structure and formation energy", "method": {"name": "r²SCAN", "program": "dft", "known_error": "On alloys and other crystals with few anions or none in our tests, it missed measured formation enthalpies by 0.05 eV per atom and volumes by 1.5% on average."}, "notes": ["A learned potential took the relaxation's first steps, and DFT finished it. No distortion of lower symmetry was looked for, except any that an order of spins or orbitals brings, so the crystal may be unstable against one.", "The values with spin–orbit coupling rest on a further run, with no atom moved. All the others leave it out.", "The hull is built from a list of measured and predicted phases of these elements, in the same method. Most of those were relaxed by a learned potential and then loosely by DFT, which in a few left the potential's cell as it was.", "In our tests the cohesive energies of 22 transition metals missed by 0.4 eV per atom on average, and a compound carries its elements' errors in proportion.", "The states at the Fermi level are averaged over about 0.1 eV.", "The formation energy is relative to bcc Ta and diamond Si.", "Our list of phases has no other structure of this formula, so none was compared."], "structure": {"cell": {"a": 4.78, "c": 6.555}, "sites": [["Ta", "3c", 0.5, 0, 0], ["Si", "6i", 0.1583, 0.3166, 0]], "relaxed_in": "r²SCAN", "before_relaxation": {"source": "a measured one from the Crystallography Open Database", "space_group": "P6_422", "cell": {"a": 4.784, "c": 6.57}, "sites": [["Ta", "3c", 0.5, 0, 0], ["Si", "6i", 0.159, 0.318, 0]]}}, "values": {"formation_energy_eV_per_atom": -0.46, "energy_above_hull_meV_per_atom": 0, "cohesive_energy_eV_per_atom": 6.22, "band_gap_eV": 0.0, "states_at_fermi_level_per_eV_per_atom": 0.31, "unenhanced_sommerfeld_coefficient_mJ_per_K2_per_mol_of_atoms": 0.74, "density_g_per_cm3": 9.11, "volume_Å3_per_atom": 14.41, "magnetic_order": "none", "formation_energy_with_spin_orbit_eV_per_atom": -0.457, "band_gap_with_spin_orbit_eV": 0.0, "states_at_fermi_level_with_spin_orbit_per_eV_per_atom": 0.31, "dimensions_of_bonding": 3, "is_polar": false, "nearest_neighbours_Å": {"Si–Si": 2.55, "Ta–Si": 2.6}, "neighbours": {"Ta": "10 Si (4 at 2.60, 4 at 2.73 and 2 at 2.83 Å) and 4 Ta at 3.24 Å", "Si": "5 Si (2 at 2.55, 1 at 2.62 and 2 at 2.83 Å) and 5 Ta (2 at 2.60, 2 at 2.73 and 1 at 2.83 Å)"}, "lowest_mixture_of_other_formulas": [{"formula": "Ta5Si3", "space_group": "I4/mcm", "share_of_atoms": 0.533, "formation_energy_eV_per_atom": -0.669, "structure_is_from": "the Materials Project"}, {"formula": "Si", "share_of_atoms": 0.467}], "energy_above_that_mixture_meV_per_atom": -104}, "measured": ["Measured at an unlisted temperature: a = 4.784 Å and c = 6.570 Å (Materials Research Society Symposia Proceedings 646 N4.3.1, 2001; COD 1532207). The relaxed volume is 0.4% smaller. In the measured cell, the relaxed fractional coordinates put every atom within 0.01 Å of its measured place.", "The measured bulk modulus is 192.5 GPa, at room temperature, by resonant ultrasound spectroscopy (quoted by Zhu et al., Zeitschrift für Naturforschung A, 2019).", "The measured isotropic shear modulus is 151 GPa, at room temperature, by resonant ultrasound spectroscopy (quoted by Zhu et al., Zeitschrift für Naturforschung A, 2019).", "The measured isotropic Young's modulus is 359 GPa, at room temperature, by resonant ultrasound spectroscopy (quoted by Zhu et al., Zeitschrift für Naturforschung A, 2019).", "The measured isotropic Poisson's ratio is 0.19, at room temperature, from the elastic constants, on a single crystal (Chu et al., Acta Materialia, 1996).", "The measured Debye temperature is 552 K, from the elastic constants, on a single crystal (Chu et al., Acta Materialia, 1996).", "The measured melting point is 2313 K (quoted by Roy, arXiv:1805.10861, 2018).", "The measured superconducting critical temperature is 0.35 K, on a single crystal (quoted by Roelofs et al., arXiv:2610.05210, 2026).", "The measured elastic constants are C₁₁ = 375.3 GPa, C₁₂ = 78.4 GPa and C₁₃ = 90.1 GPa (quoted by Friák et al., Nanomaterials, 2018).", "The measured elastic constant C₃₃ is 476.7 GPa, at room temperature, by resonant ultrasound spectroscopy (quoted by Zhu et al., Zeitschrift für Naturforschung A, 2019).", "The measured elastic constant C₄₄ is 143.7 GPa, at room temperature, by resonant ultrasound spectroscopy, on a single crystal (Chu et al., Acta Materialia, 1996).", "Measured: Sommerfeld coefficient 1.07 mJ/(K²·mol of atoms) (low-temperature specific heat).", "Measured: band gap 0 eV (a metal, no gap).", "Measured: density 9.14 g/cm³ (hexagonal, theoretical density).", "Measured: density 9140 kg/m³ (C40).", "Measured: formation enthalpy -116.8 kJ/mol, or -0.4035 eV/atom.", "Measured: formation enthalpy -28 kcal/mol (C40).", "Measured: formation enthalpy -115.9 kJ/mol (298 K).", "Measured: volume 14.47 Å³/atom (diffraction)."], "notes_on_the_results": {"notes": ["The relaxed crystal is itself among the listed phases, one from the Materials Project, and the Materials Project or the COD lists a sample in its space group.", "No lower state came from starting with parallel spins."]}, "run_times": {"relaxation_and_ground_state": ["r²SCAN single point, 5 runs (9 atoms): from 6 s (384 k-points, light settings) to 28 s (384 k-points, spin-polarised, light settings) on 4 vCPUs, summing to 73 s.", "r²SCAN relaxation (9 atoms, 384 k-points, 5 steps): 96 s on 4 vCPUs (Intel Xeon).", "r²SCAN single point with band energies (9 atoms, 384 k-points, bands at 152 k-points): 17 s on 4 vCPUs (AMD EPYC).", "r²SCAN single point with density of states (9 atoms, 180 k-points, 1,440-point k-mesh for the density of states): 10 s on 4 vCPUs (AMD EPYC).", "r²SCAN+SOC single point with density of states (9 atoms, 180 k-points, 1,440-point k-mesh for the density of states): 38 s on 16 vCPUs (AMD EPYC).", "Together these used 23 vCPU-minutes."]}}